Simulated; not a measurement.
{"formula": "SrLaAl3O7", "space_group": "Cmm2", "property": "electric field gradients and quadrupole couplings", "method": {"name": "r²SCAN", "program": "dft", "known_error": "In our tests on 74 crystals, 83 quadrupole couplings of various elements lay typically 10% from the measured ones, and within 25% four times in five, though small ones can be far off."}, "notes": ["The gradients are for atoms at rest. Vzz is the tensor's principal value of largest size. A coupling is the size of eQVzz/h, for the isotope's tabulated quadrupole moment Q (Stone, IAEA, INDC(NDS)-0833, 2021). A site's number counts its element's sites in the structure's order.", "The remaining notes are on the crystal's structure and ground state.", "The gap in r²SCAN is typically 20 to 30% too narrow, by our tests."], "caution": "Some of these results are doubtful; see the notes after them.", "values": {"sites": {"Sr": {"Vzz_1e21_V_per_m2": -6.87, "asymmetry": 0.02, "isotope": "87Sr", "quadrupole_coupling_size_MHz": 50.7, "highest_NQR_line_MHz": 8.45}, "La": {"Vzz_1e21_V_per_m2": -20.0, "asymmetry": 0.29, "isotope": "139La", "quadrupole_coupling_size_MHz": 99.7, "highest_NQR_line_MHz": 21.2}, "Al1": {"Vzz_1e21_V_per_m2": 0.9, "asymmetry": 0.97, "isotope": "27Al", "quadrupole_coupling_size_MHz": 3.19, "highest_NQR_line_MHz": 0.847}, "Al2": {"Vzz_1e21_V_per_m2": -1.73, "asymmetry": 0.76, "Vzz_axis": "towards a neighbouring O", "isotope": "27Al", "quadrupole_coupling_size_MHz": 6.13, "highest_NQR_line_MHz": 1.69}, "Al3": {"Vzz_1e21_V_per_m2": -1.73, "asymmetry": 0.5, "Vzz_axis": "towards a neighbouring O", "isotope": "27Al", "quadrupole_coupling_size_MHz": 6.14, "highest_NQR_line_MHz": 1.76}, "O1": {"Vzz_1e21_V_per_m2": 1.63, "asymmetry": 0.57, "isotope": "17O", "quadrupole_coupling_size_MHz": 1.01, "highest_NQR_line_MHz": 0.287}, "O2": {"Vzz_1e21_V_per_m2": -1.19, "asymmetry": 0.36, "isotope": "17O", "quadrupole_coupling_size_MHz": 0.738, "highest_NQR_line_MHz": 0.216}, "O3": {"Vzz_1e21_V_per_m2": 2.03, "asymmetry": 0.61, "isotope": "17O", "quadrupole_coupling_size_MHz": 1.26, "highest_NQR_line_MHz": 0.355}, "O4": {"Vzz_1e21_V_per_m2": 1.56, "asymmetry": 0.01, "isotope": "17O", "quadrupole_coupling_size_MHz": 0.963, "highest_NQR_line_MHz": 0.289}, "O5": {"Vzz_1e21_V_per_m2": 1.93, "asymmetry": 0.9, "isotope": "17O", "quadrupole_coupling_size_MHz": 1.19, "highest_NQR_line_MHz": 0.321}, "O6": {"Vzz_1e21_V_per_m2": -2.18, "asymmetry": 0.74, "isotope": "17O", "quadrupole_coupling_size_MHz": 1.35, "highest_NQR_line_MHz": 0.373}}}, "structure": {"cell": {"a": 11.126, "b": 11.202, "c": 5.23}, "sites": [["Sr", "4d", 0.161, 0, 0], ["La", "4e", 0, 0.3363, 0.0176], ["Al", "4c", 0.25, 0.25, 0.5092], ["Al", "4d", 0.357, 0, 0.547], ["Al", "4e", 0, 0.1431, 0.4715], ["O", "2a", 0, 0, 0.3463], ["O", "2b", 0, 0.5, 0.6904], ["O", "4d", 0.3664, 0, 0.215], ["O", "4e", 0, 0.1496, 0.8021], ["O", "8f", 0.1238, 0.2134, 0.3189], ["O", "8f", 0.2082, 0.3742, 0.6951]], "relaxed_in": "r²SCAN", "starting_structure": "a calculated one from the Materials Project"}, "ground_state": {"method": "r²SCAN", "program": "dft", "energy_above_hull_meV_per_atom": 2, "magnetic_order": "none"}, "notes_on_the_results": {"notes": ["By Löwdin's projections, Al1's p orbital along the axis of Vzz holds 0.40 electrons, and the two across it 0.41 each on average; Al2's p orbital along the axis of Vzz holds 0.44 electrons, and the two across it 0.41 each on average; Al3's p orbital along the axis of Vzz holds 0.44 electrons, and the two across it 0.41 each on average. These counts move charge from anions to cations, so they compare only between sites with like neighbours, and to about 0.03 electron. In our tests an imbalance of under 0.2 electron followed the gradient poorly.", "Where the asymmetry is near 1, Vzz's sign and axis say little."]}, "run_times": {"this_property": ["r²SCAN single point with electric field gradients (24 atoms, 128 k-points): 17 s on 16 vCPUs (AMD EPYC).", "r²SCAN single point (24 atoms, 128 k-points): 18 s on 16 vCPUs (AMD EPYC).", "Together these used 9.3 vCPU-minutes."]}}